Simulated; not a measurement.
{"formula": "Ru2ZrGa", "space_group": "P4/mmm", "property": "optical response and colour of a metal", "method": {"name": "r²SCAN", "program": "dft", "known_error": "In our tests on 21 metals, its reflectance near 633 nm missed the measured one by 4 percentage points in the median, but by 19 to 28 in copper, TiN and AuAl₂, and in an earlier test by 38 in VN."}, "notes": ["The spectrum is that of independent particles, without local fields or spin–orbit coupling. The free electrons' damping isn't calculated, but taken as 0.1 eV. The transitions between bands are smeared by 0.1 eV, and their lifetimes, which would smooth peaks and dips, are left out.", "A reflectance is a flat surface's at normal incidence, and the colour is that of its mirror reflection in daylight. They and ε are means over polarisations. The film is free-standing and has that mean ε, and the sunlight is AM1.5G. The sphere is far smaller than the wavelength, and a value for a range is a mean over photon energy. The dip is the lowest clear local minimum from 390 to 750 nm, and its place is only rough.", "The lowest plasmon is taken as the first energy at which ε₁ rises through zero with an ε₂ under 2, or under 5 if that zero is sharp. The strongest peak of energy loss can lie far higher. Over 8 eV ε₁ often grazes zero, so the plasmon can be many eV wide, and another zero could have counted. Its energy hasn't been tested against measurement."], "values": {"unscreened_plasma_energy_of_free_electrons_eV": 5.08, "least_unscreened_plasma_energy_over_polarisations_eV": 4.55, "polarisation_of_plasmon_and_onset": "along c", "lowest_plasmon_eV": 16.18, "interband_onset_eV": null, "reflectance_percent": {"450 nm": 48, "550 nm": 47, "633 nm": 41, "650 nm": 40}, "permittivity_at_633_nm": {"ε1": 14, "ε2": 13}, "dip_in_reflectance": {"wavelength_nm": 700, "reflectance_percent": 38}, "interband_ε2": {"0.5 eV": 35, "0.75 eV": 19, "1 eV": 7.6, "1.25 eV": 10, "1.5 eV": 13, "2 eV": 13, "3 eV": 17, "5 eV": 15}, "colour_CIELAB": {"L*": 73, "a*": -3, "b*": -3, "C*": 4}, "sunlight_absorbed_by_an_opaque_piece_percent": 49, "daylight_through_a_10_nm_film_percent": 24, "width_of_hyperbolic_range_eV": 0.0, "absorption_of_a_small_sphere_in_water_um2_per_um3": {"400 to 700 nm": 8.0, "700 to 1350 nm": 8.0}, "mean_interband_ε2_from_800_to_2500_nm": 15}, "structure": {"cell": {"a": 4.347, "c": 3.231}, "sites": [["Ru", "2e", 0, 0.5, 0.5], ["Zr", "1a", 0, 0, 0], ["Ga", "1c", 0.5, 0.5, 0]], "relaxed_in": "r²SCAN", "starting_structure": "a calculated one from the Open Quantum Materials Database"}, "ground_state": {"method": "r²SCAN", "program": "dft", "energy_above_hull_meV_per_atom": 2, "magnetic_order": "none"}, "notes_on_the_results": {"notes": ["The free electrons' plasma energy is 5.08 eV (4.5 across c and 6.0 along c). The plasmon is given for light polarised along c, where the crystal conducts best. That polarisation's ε₁ first rises through zero at 1.64 eV, but with an ε₂ of 6.9 that is too damped to count as a plasmon. The lowest zero that is sharp, or has little loss, is the plasmon at 16.18 eV.", "Up to 8 eV, the mean ε₂ of the transitions between bands has a local peak of 28 at 3.5 eV. For light polarised along c, the ε₂ of the transitions between bands is already over 1 at 0.3 eV, the lowest energy that is looked at, so no onset is given. A clear window, in which it stays under 1 just above the plasmon, is looked for only where the plasmon lies under 5 eV.", "At 633 nm, by axis, ε is 16 + 16i across c and 9.7 + 6.0i along c. Depending on the polarisation, it reflects 46% across c and 31% along c, a contrast of 15 points.", "Between 0.5 and 5 eV, a small sphere of it in water absorbs with its most prominent peak at 1.62 eV, where its cross-section for each volume is 11 μm² per μm³ and ε is −0.72 + 7.4i for the polarisation that absorbs most. By 5 eV that cross-section has risen further, to 35. The sphere's plasmon needs ε₁ near −3.5 and a small ε₂.", "From 1.08 eV to 1.64 eV, ε₁ is negative for one polarisation and positive for another, and that is the widest of several such stretches. But to count as hyperbolic it has to be larger in size than ε₂ in both, and no such range is 0.05 eV wide. Within that stretch it comes nearest at 1.19 eV, where ε is 6.8 + 9.8i across c and −8.9 + 13i along c."]}, "run_times": {"this_property": ["r²SCAN single point with independent-particle optics (4 atoms, 882 k-points, 441-point k-mesh for the optics, 64 bands, k·p interpolation between the k-points): 32 s on 4 vCPUs (AMD EPYC)."]}}